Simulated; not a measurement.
{"formula": "YFeNi4", "space_group": "Cmmm", "property": "magnetic moments under pressure", "method": {"name": "r²SCAN, from cells of slightly less and more volume with the shape and atoms relaxed, at 0 K", "program": "dft", "known_error": "In our tests of r²SCAN on three strongly magnetic metals, the net moment's fall with pressure was within 12% of the measured one in two of them, but three times too small in YFe₂, and in 29 crystals whose d ln m/d ln V was 1 or more, another meta-GGA found no magnetic order in half, and typically differed by a factor of two in the rest."}, "notes": ["The remaining notes are on the crystal's structure and ground state.", "r²SCAN can give a metal moments that are too large, or that the real one lacks, and can choose the wrong order."], "caution": "The crystal's structure or ground state is in some doubt; see the notes after the results.", "structure": {"cell": {"a": 4.983, "b": 8.292, "c": 3.956}, "sites": [["Y", "2a", 0, 0, 0], ["Fe", "2c", 0.5, 0, 0.5], ["Ni", "4f", 0.25, 0.25, 0.5], ["Ni", "4i", 0, 0.3352, 0]], "relaxed_in": "r²SCAN", "starting_structure": "a guess, made by putting other elements into another crystal's structure, and relaxing or resizing it with learned potentials"}, "values": {"log_moment_slope_with_log_volume": 0.68, "hydrostatic_bulk_modulus_GPa": 154}, "ground_state": {"method": "r²SCAN", "program": "dft", "energy_above_hull_meV_per_atom": 0, "magnetic_order": "ferromagnetic"}, "notes_on_the_results": {"notes": ["With 2% less and more volume (steps of 0.02 in ln V), and the shape and atoms relaxed, in the same magnetic order, the pressure changes by +3.22 and −2.94 GPa, which is a bulk modulus of 154 GPa. Each 1% of volume changes a by 0.39%, b by 0.34% and c by 0.27%.", "The integral of the spin density's size, which is 1.02 μB per atom, changes by −1.34% when squeezed and by +1.36% when stretched, so d ln m/d ln V is 0.68. The net moment changes by −0.043 and +0.045 μB per formula unit.", "The remaining notes are on the crystal's structure and ground state.", "Learned potentials relaxed some other structures of this formula and put them higher, and DFT didn't calculate them, so one may still be lower."]}, "run_times": {"this_property": ["r²SCAN relaxation in a fixed cell, 6 runs (6 atoms, 1,100 k-points, spin-polarised): from 12 s (3 steps) to 26 s (2 steps) on 16 vCPUs, summing to 2.0 min."]}}